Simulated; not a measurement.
{"series": "Core levels after adsorption of BCl3 on amorphous SiO₂", "what_changes": "how the surface is ended", "about": "These values are gathered from the members' own records, and the series may have further members that aren't given here. A pair of members is compared in the methods that have both. The methods disagree on it if two put it in opposite orders, each by more than any stated margin, and it's otherwise too close to tell if one is within that margin. Signs are counted likewise. A percentage is null where the mean size is within the margin. Agreement between methods doesn't show that they're right.", "quantities": [{"quantity": "B 1s binding energy from the clean face's vacuum level, in eV", "methods_and_checks": ["Plane-wave PAW DFT in VASP 6.6.1, as the difference of total energies with and without a core hole, corrected on a surface for the hole's periodic images. Each functional takes the same structure, which r²SCAN+rVV10 in our DFT code relaxed, mostly from a learned potential's proposal. Each element's binding energies are tied to one measured line, so the functionals' agreement on their size shows little, and it's their changes between members that test them. The runs have a frozen core, and on our test molecules r²SCAN's 2p shifts of Al, Si, P and S were on average 6 to 7% larger than all-electron PySCF's, by up to 0.6 eV, and some metals' were off by as large a share or more. A small shift whose initial- and final-state parts nearly cancel can be off by a larger one. A member with unlike atoms of an element gives the sort that its note names. Unless the quantity names an element, that atom can be of another element from one member to the next, as the one that binds comes first. Outside metals each face has its own zero, its vacuum level, so a change of binding energy between faces includes that of their potentials, and spectra wouldn't show it as it stands. Members can differ in their site and coverage, and their own records have the known errors."], "members": [{"member": "amorphous SiO₂ with 4.1 OH per nm²", "note": "1s of B in BCl3, bonded to 3 Cl, and to O of the surface; its sort is unchecked against measurements", "r²SCAN": 199.11, "HSE06": 199.04, "PBEsol": 199.12}, {"member": "dried amorphous SiO₂, with strained, exposed Si and 1.4 free OH per nm²", "note": "1s of B in BCl3, bonded to 3 Cl, and to O of the surface; its sort is unchecked against measurements", "r²SCAN": 198.9, "HSE06": 198.85, "PBEsol": 198.89}], "agreement": {"margin": 0.1, "all methods": {"on_each_member's_sign": {"agree": 2, "disagree": 0}, "on_each_pair's_order": {"agree": 1, "disagree": 0}}, "HSE06 against r²SCAN": {"on_each_member's_sign": {"agree": 2, "disagree": 0}, "on_each_pair's_order": {"agree": 1, "disagree": 0}, "mean_difference": -0.06, "mean_absolute_difference_as_percent_of_the_mean_size": 0.0, "mean_absolute_difference_in_changes_between_members_as_percent_of_their_mean_size": 9.5}, "PBEsol against r²SCAN": {"on_each_member's_sign": {"agree": 2, "disagree": 0}, "on_each_pair's_order": {"agree": 1, "disagree": 0}, "mean_difference": 0.0, "mean_absolute_difference_as_percent_of_the_mean_size": 0.0, "mean_absolute_difference_in_changes_between_members_as_percent_of_their_mean_size": 9.5}}}, {"quantity": "shift from free BCl3's B bonded to 3 Cl, in eV", "methods_and_checks": ["Plane-wave PAW DFT in VASP 6.6.1, as the difference of total energies with and without a core hole, corrected on a surface for the hole's periodic images. Each functional takes the same structure, which r²SCAN+rVV10 in our DFT code relaxed, mostly from a learned potential's proposal. Each element's binding energies are tied to one measured line, so the functionals' agreement on their size shows little, and it's their changes between members that test them. The runs have a frozen core, and on our test molecules r²SCAN's 2p shifts of Al, Si, P and S were on average 6 to 7% larger than all-electron PySCF's, by up to 0.6 eV, and some metals' were off by as large a share or more. A small shift whose initial- and final-state parts nearly cancel can be off by a larger one. A member with unlike atoms of an element gives the sort that its note names. Unless the quantity names an element, that atom can be of another element from one member to the next, as the one that binds comes first. Outside metals each face has its own zero, its vacuum level, so a change of binding energy between faces includes that of their potentials, and spectra wouldn't show it as it stands. Members can differ in their site and coverage, and their own records have the known errors."], "members": [{"member": "amorphous SiO₂ with 4.1 OH per nm²", "note": "1s of B in BCl3, bonded to 3 Cl, and to O of the surface; counted from free BCl3's B bonded to 3 Cl; its sort is unchecked against measurements", "r²SCAN": -0.87, "HSE06": -0.94, "PBEsol": -0.86}, {"member": "dried amorphous SiO₂, with strained, exposed Si and 1.4 free OH per nm²", "note": "1s of B in BCl3, bonded to 3 Cl, and to O of the surface; counted from free BCl3's B bonded to 3 Cl; its sort is unchecked against measurements", "r²SCAN": -1.08, "HSE06": -1.13, "PBEsol": -1.09}], "agreement": {"margin": 0.1, "all methods": {"on_each_member's_sign": {"agree": 2, "disagree": 0}, "on_each_pair's_order": {"agree": 1, "disagree": 0}}, "HSE06 against r²SCAN": {"on_each_member's_sign": {"agree": 2, "disagree": 0}, "on_each_pair's_order": {"agree": 1, "disagree": 0}, "mean_difference": -0.06, "mean_absolute_difference_as_percent_of_the_mean_size": 6.2, "mean_absolute_difference_in_changes_between_members_as_percent_of_their_mean_size": 9.5}, "PBEsol against r²SCAN": {"on_each_member's_sign": {"agree": 2, "disagree": 0}, "on_each_pair's_order": {"agree": 1, "disagree": 0}, "mean_difference": 0.0, "mean_absolute_difference_as_percent_of_the_mean_size": 1.0, "mean_absolute_difference_in_changes_between_members_as_percent_of_their_mean_size": 9.5}}}, {"quantity": "Cl 2p3/2 binding energy from the clean face's vacuum level, in eV", "methods_and_checks": ["Plane-wave PAW DFT in VASP 6.6.1, as the difference of total energies with and without a core hole, corrected on a surface for the hole's periodic images. Each functional takes the same structure, which r²SCAN+rVV10 in our DFT code relaxed, mostly from a learned potential's proposal. Each element's binding energies are tied to one measured line, so the functionals' agreement on their size shows little, and it's their changes between members that test them. The runs have a frozen core, and on our test molecules r²SCAN's 2p shifts of Al, Si, P and S were on average 6 to 7% larger than all-electron PySCF's, by up to 0.6 eV, and some metals' were off by as large a share or more. A small shift whose initial- and final-state parts nearly cancel can be off by a larger one. A member with unlike atoms of an element gives the sort that its note names. Unless the quantity names an element, that atom can be of another element from one member to the next, as the one that binds comes first. Outside metals each face has its own zero, its vacuum level, so a change of binding energy between faces includes that of their potentials, and spectra wouldn't show it as it stands. Members can differ in their site and coverage, and their own records have the known errors."], "members": [{"member": "amorphous SiO₂ with 4.1 OH per nm²", "note": "2p3/2 of Cl in BCl3, bonded to B; its sort is unchecked against measurements", "r²SCAN": 205.13, "HSE06": 205.14, "PBEsol": 205.15}, {"member": "dried amorphous SiO₂, with strained, exposed Si and 1.4 free OH per nm²", "note": "2p3/2 of Cl in BCl3, bonded to B; its sort is unchecked against measurements", "r²SCAN": 204.76, "HSE06": 204.76, "PBEsol": 204.74}], "agreement": {"margin": 0.1, "all methods": {"on_each_member's_sign": {"agree": 2, "disagree": 0}, "on_each_pair's_order": {"agree": 1, "disagree": 0}}, "HSE06 against r²SCAN": {"on_each_member's_sign": {"agree": 2, "disagree": 0}, "on_each_pair's_order": {"agree": 1, "disagree": 0}, "mean_difference": 0.005, "mean_absolute_difference_as_percent_of_the_mean_size": 0.0, "mean_absolute_difference_in_changes_between_members_as_percent_of_their_mean_size": 2.7}, "PBEsol against r²SCAN": {"on_each_member's_sign": {"agree": 2, "disagree": 0}, "on_each_pair's_order": {"agree": 1, "disagree": 0}, "mean_difference": 0.0, "mean_absolute_difference_as_percent_of_the_mean_size": 0.0, "mean_absolute_difference_in_changes_between_members_as_percent_of_their_mean_size": 10.8}}}, {"quantity": "shift from free BCl3's Cl bonded to B, in eV", "methods_and_checks": ["Plane-wave PAW DFT in VASP 6.6.1, as the difference of total energies with and without a core hole, corrected on a surface for the hole's periodic images. Each functional takes the same structure, which r²SCAN+rVV10 in our DFT code relaxed, mostly from a learned potential's proposal. Each element's binding energies are tied to one measured line, so the functionals' agreement on their size shows little, and it's their changes between members that test them. The runs have a frozen core, and on our test molecules r²SCAN's 2p shifts of Al, Si, P and S were on average 6 to 7% larger than all-electron PySCF's, by up to 0.6 eV, and some metals' were off by as large a share or more. A small shift whose initial- and final-state parts nearly cancel can be off by a larger one. A member with unlike atoms of an element gives the sort that its note names. Unless the quantity names an element, that atom can be of another element from one member to the next, as the one that binds comes first. Outside metals each face has its own zero, its vacuum level, so a change of binding energy between faces includes that of their potentials, and spectra wouldn't show it as it stands. Members can differ in their site and coverage, and their own records have the known errors."], "members": [{"member": "amorphous SiO₂ with 4.1 OH per nm²", "note": "2p3/2 of Cl in BCl3, bonded to B; counted from free BCl3's Cl bonded to B; its sort is unchecked against measurements", "r²SCAN": -1.74, "HSE06": -1.76, "PBEsol": -1.71}, {"member": "dried amorphous SiO₂, with strained, exposed Si and 1.4 free OH per nm²", "note": "2p3/2 of Cl in BCl3, bonded to B; counted from free BCl3's Cl bonded to B; its sort is unchecked against measurements", "r²SCAN": -2.11, "HSE06": -2.14, "PBEsol": -2.13}], "agreement": {"margin": 0.1, "all methods": {"on_each_member's_sign": {"agree": 2, "disagree": 0}, "on_each_pair's_order": {"agree": 1, "disagree": 0}}, "HSE06 against r²SCAN": {"on_each_member's_sign": {"agree": 2, "disagree": 0}, "on_each_pair's_order": {"agree": 1, "disagree": 0}, "mean_difference": -0.025, "mean_absolute_difference_as_percent_of_the_mean_size": 1.3, "mean_absolute_difference_in_changes_between_members_as_percent_of_their_mean_size": 2.7}, "PBEsol against r²SCAN": {"on_each_member's_sign": {"agree": 2, "disagree": 0}, "on_each_pair's_order": {"agree": 1, "disagree": 0}, "mean_difference": 0.005, "mean_absolute_difference_as_percent_of_the_mean_size": 1.3, "mean_absolute_difference_in_changes_between_members_as_percent_of_their_mean_size": 13.5}}}, {"quantity": "shift from the substrate's own line, of a surface atom that the species has changed, in eV", "methods_and_checks": ["Plane-wave PAW DFT in VASP 6.6.1, as the difference of total energies with and without a core hole, corrected on a surface for the hole's periodic images. Each functional takes the same structure, which r²SCAN+rVV10 in our DFT code relaxed, mostly from a learned potential's proposal. Each element's binding energies are tied to one measured line, so the functionals' agreement on their size shows little, and it's their changes between members that test them. The runs have a frozen core, and on our test molecules r²SCAN's 2p shifts of Al, Si, P and S were on average 6 to 7% larger than all-electron PySCF's, by up to 0.6 eV, and some metals' were off by as large a share or more. A small shift whose initial- and final-state parts nearly cancel can be off by a larger one. A member with unlike atoms of an element gives the sort that its note names. Unless the quantity names an element, that atom can be of another element from one member to the next, as the one that binds comes first. Outside metals each face has its own zero, its vacuum level, so a change of binding energy between faces includes that of their potentials, and spectra wouldn't show it as it stands. Members can differ in their site and coverage, and their own records have the known errors."], "members": [{"member": "amorphous SiO₂ with 4.1 OH per nm²", "note": "1s of surface O bonded to H and Si, and to B of the species; its sort is unchecked against measurements", "r²SCAN": 1.48, "HSE06": 1.52, "PBEsol": 1.49}, {"member": "dried amorphous SiO₂, with strained, exposed Si and 1.4 free OH per nm²", "note": "1s of surface O bonded to H and Si, and to B of the species; its sort is unchecked against measurements", "r²SCAN": 2.27, "HSE06": 2.28, "PBEsol": 2.18}], "agreement": {"margin": 0.1, "all methods": {"on_each_member's_sign": {"agree": 2, "disagree": 0}, "on_each_pair's_order": {"agree": 1, "disagree": 0}}, "HSE06 against r²SCAN": {"on_each_member's_sign": {"agree": 2, "disagree": 0}, "on_each_pair's_order": {"agree": 1, "disagree": 0}, "mean_difference": 0.025, "mean_absolute_difference_as_percent_of_the_mean_size": 1.3, "mean_absolute_difference_in_changes_between_members_as_percent_of_their_mean_size": 3.8}, "PBEsol against r²SCAN": {"on_each_member's_sign": {"agree": 2, "disagree": 0}, "on_each_pair's_order": {"agree": 1, "disagree": 0}, "mean_difference": -0.04, "mean_absolute_difference_as_percent_of_the_mean_size": 2.7, "mean_absolute_difference_in_changes_between_members_as_percent_of_their_mean_size": 12.7}}}]}